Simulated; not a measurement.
{"formula": "PdZr2S4", "space_group": "Fd-3m", "property": "Bader charges", "method": {"name": "r²SCAN, with Bader's analysis of the density", "program": "our DFT code", "known_error": "In our tests on over 100 crystals, our DFT code's and VASP's mean charges of an element differed by 0.01 e in the median, and by about 0.3 e at most, in perchlorates, where our DFT code's match a calculation with all the electrons."}, "notes": ["A Bader charge is not an oxidation state: in a salt it's usually smaller, and in an alloy it also counts how the atoms share the space.", "Our own script averages the atoms' charges, and gives any maximum of the density on a bond between two like atoms of a non-metal or metalloid to those atoms.", "Electrons between the atoms, as in an electride, count as an atom's unless the density has a maximum there."], "caution": "The crystal's structure or ground state is in some doubt; see the notes after the results.", "structure": {"origin_choice": 2, "cell": {"a": 10.544}, "sites": [["Pd", "8a", 0.125, 0.125, 0.125], ["Zr", "16d", 0.5, 0.5, 0.5], ["S", "32e", 0.2552, 0.2552, 0.2552]], "relaxed_in": "r²SCAN", "starting_structure": "a calculated one from the Alexandria database"}, "values": {"mean_charges_e": {"Pd": 0.26, "Zr": 2.11, "S": -1.12}, "mean_basin_volumes_Å3": {"Pd": 21.0, "Zr": 12.8, "S": 25.0}}, "ground_state": {"method": "r²SCAN", "program": "our DFT code", "energy_above_hull_meV_per_atom": 49, "magnetic_order": "none"}, "notes_on_the_results": {"notes": ["The remaining notes are on the crystal's structure and ground state.", "Another structure of this formula, one built by analogy with a form of NiZr₂S₄, in space group Cm, lies 33 meV per atom below the crystal.", "The ground state's bands, in r²SCAN, touch or overlap only slightly, and that functional can close a real gap."]}, "run_times": {"this_property": ["Our DFT code, r²SCAN single point with Bader charges (14 atoms, 7×7×7 k-mesh): 41 s on 4 vCPUs (Intel Xeon)."]}}